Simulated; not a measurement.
{"step": "CO* → C* + O*", "covered_by": "CO*, 4 in the cell, or 4.3 a nm²", "face": "NiAl(110)", "about": "Part of a network of reactions for the thermal atomic layer deposition of NiAl on itself. The slab was cut from the crystal at rev-vdW-DF2's lattice (a = 2.881 Å), and is 6.2 Å thick, with its lowest 50% of atoms held and Al and Ni outermost. In rev-vdW-DF2 it had the lowest surface energy of 8 endings of 5 low-index faces that aren't polar, each in its smallest cell, at chemical potentials midway between those of the film's equilibria with its two neighbouring solids. In rev-vdW-DF2's tests of this slab with Cl, CO and an adatom, a finer k-mesh than the energies' moved an energy of adsorption by up to 0.02 eV (1.2%), a wider cell (where the site was the same) by 0.01 eV (1.1%), and more held layers by 0.04 eV (2.9%), where the percentages are of those energies' mean size.", "method": "Plane-wave PAW DFT in our DFT code. rev-vdW-DF2 made the structures and vibrations, from starts that learned potentials proposed, and r²SCAN+rVV10, optB88-vdW and RPBE are single points on those structures. optB88-vdW is close kin to rev-vdW-DF2, so their agreement shows little. RPBE has no dispersion, so it binds large fragments too weakly, to the slab and to each other. A star marks what is adsorbed. Energies are electronic, with no zero-point energy unless they say so. PET-MAD ran with D3 dispersion. The slab is Al32Ni32, with its lowest 32 atoms held, in a cell of 0.94 nm² by 22.5 Å, with a dipole correction. Its k-mesh is 2×2 shifted for structures and 3×3 for energies, which are extrapolated from a Gaussian smearing of 0.2 eV. Each energy had a search for lower electronic states. rev-vdW-DF2's also tested for a magnet, and the other methods have spin only where it found one. In a bond or a structure the slab's atoms are marked (s) and the layer's (l), and z is from the slab's highest atom under the layer alone. Atoms count as bonded within 1.22 times the sum of their covalent radii plus 0.1 Å, and hollows of different stacking aren't told apart. Wavenumbers are with the slab held still, so by the reduced mass the stretch of a bond to one of its atoms is too low, by up to about half where that atom is much the lighter. The layer is held still too, so the stretch of a heavy atom's bond to one of its light atoms can be several times too low. The layer's copies are spectators, and whatever the equation names is added to them. Every structure has that same count, which stay whole on the slab but are arranged anew, and its energy is taken against the layer alone, as its own search arranged it, which needn't be the lowest way. What is added can squeeze the spectators into the rest of a small cell, which can cost more than on a wide face at this coverage. Only a metal atom that is added, bare or in a complex, may bond to spectators, and not if one of its ligands is their like. Any other bond to one counts as another species, and so as another step. Whether such a layer would form, or last at a process's temperature, isn't tested here. Each reactant and product is at its lowest found, in a cell of its own with the whole layer.", "the_layer_alone_in_rev-vdW-DF2": {"copies_by_their_bonds": {"C to 1 Ni": 4}}, "search": "The learned potential PET-MAD began 18 scans and 40 guesses with the bonds half made, tried tops in 112 further arrangements of the spectators, and refined the lowest. DFT tried 3 of its lowest paths, and a lower one may exist. Moves between sites, of the spectators too, are taken to be faster than the step.", "known_errors": ["Against 15 barriers of small molecules on Ru, Rh, Ir and NiAl, derived from measurements (three are those of functionals that match molecular beams, one of them RPBE), the mean absolute error was 0.41 eV (46% of the mean size) in rev-vdW-DF2, 0.50 (55%) in r²SCAN+rVV10, 0.35 (39%) in optB88-vdW and 0.16 (18%) in RPBE. On average rev-vdW-DF2 put the 7 from the gas 0.56 eV (77%) too low, the 5 splittings on the surface 0.29 eV (31%) too low and the 3 recombinations 0.28 eV (22%) too high. In rev-vdW-DF2, 29 differences between them of over 0.2 eV (0.87 on average) were 58% off, and 86% had the right sign. So rev-vdW-DF2 missed our pass mark (0.2 eV and 25%, with differences under 50% off and 85% right in sign). RPBE met it. Trends between faces are barely tested. No measured case had a halogen, a precursor or a large ligand, or was on Mo or a silicide.", "That check is of clean faces. Among spectators only two values were checked, water's binding among O on Ru and CO's barrier to burning among O on Rh (with 0.44 of a layer, against the measured 0.5), and the mean absolute error was 0.18 eV (20% of the mean size) in rev-vdW-DF2, 0.33 (37%) in r²SCAN+rVV10, 0.18 (21%) in optB88-vdW and 0.27 (30%) in RPBE. These are too few for a pass.", "A lower arrangement may exist. A fragment that is no step's reactant has seldom had such a start.", "Of 161 random states and tops on covered faces, a search twice as long from another seed found one lower by over 0.1 eV for 29 (18%), by 1.12 eV at most, and only a higher one for 25. It found one for 1 of the 2 that had none.", "In 14 random cases with no spin in the narrower cells, VASP's r²SCAN+rVV10 gave the saddles' heights over their two ends within 0.008 eV of this program's on average (1.0% of their mean size), and 0.04 eV at worst."], "outcome": "The top is a saddle that was converged on DFT's forces, with a negative curvature along its mode. DFT relaxations from its two sides gave the structures before and after it. Those could stop at 0.05 eV/Å, so either may be a shelf and no true minimum.", "top_above_the_reactants_eV": {"covered": {"rev-vdW-DF2": 1.63, "r²SCAN+rVV10": 1.61, "optB88-vdW": 1.63, "RPBE": 2.07, "range": "0.46 eV, 27% of their mean size (0.02 eV without RPBE)"}, "clean": {"rev-vdW-DF2": 1.56, "r²SCAN+rVV10": 1.58, "optB88-vdW": 1.53, "RPBE": 2.04}}, "top_above_the_free_molecule_eV": {"covered": {"rev-vdW-DF2": 0.38, "r²SCAN+rVV10": 0.19, "optB88-vdW": 0.42, "RPBE": 1.27, "range": "1.08 eV, 191% of their mean size (0.23 eV without RPBE)", "signs": "agree"}, "clean": {"rev-vdW-DF2": 0.28, "r²SCAN+rVV10": 0.11, "optB88-vdW": 0.3, "RPBE": 1.12}}, "top_above_the_products_eV": {"covered": {"rev-vdW-DF2": 2.03, "r²SCAN+rVV10": 2.19, "optB88-vdW": 2.12, "RPBE": 1.94, "range": "0.25 eV, 12% of their mean size (0.16 eV without RPBE)"}, "clean": {"rev-vdW-DF2": 1.81, "r²SCAN+rVV10": 1.94, "optB88-vdW": 1.89, "RPBE": 1.78}}, "reaction_energy_eV": {"covered": {"rev-vdW-DF2": -0.4, "r²SCAN+rVV10": -0.59, "optB88-vdW": -0.49, "RPBE": 0.13, "range": "0.72 eV, 179% of their mean size (0.19 eV without RPBE)", "signs": "differ, but only by RPBE's"}, "clean": {"rev-vdW-DF2": -0.24, "r²SCAN+rVV10": -0.36, "optB88-vdW": -0.36, "RPBE": 0.26}}, "rise_of_the_top_from_the_clean_face_eV": {"rev-vdW-DF2": 0.11, "r²SCAN+rVV10": 0.08, "optB88-vdW": 0.12, "RPBE": 0.16, "range": "0.08 eV, 68% of their mean size (0.04 eV without RPBE)", "signs": "agree"}, "rates": {"about": "By transition-state theory, at kT/h over the highest in free energy of the top and the two sides, with no tunnelling, diffusion or count of equivalent paths. Where two fragments meet, a constant is per site, and is to be multiplied by both coverages. The adsorbate's atoms vibrate harmonically on a rigid slab, with imaginary modes and those under 50 cm⁻¹ raised to that, which understates the entropy of what is loosely bound. They leave out the layer's own vibrations and the entropy of its arrangements.", "°C": [200, 300, 400], "forward": {"rev-vdW-DF2_zero_point_change_to_the_top_eV": -0.06, "rev-vdW-DF2_prefactor_over_the_top_at_300_°C_per_s": "3.6e+11", "log10_rate_constant_per_s": {"rev-vdW-DF2": [-5.1, -2.2, -0.1], "r²SCAN+rVV10": [-4.9, -2.0, 0.0], "optB88-vdW": [-5.1, -2.2, -0.1], "RPBE": [-9.9, -6.1, -3.5], "range": [5.0, 4.1, 3.5], "range_without_RPBE": [0.2, 0.2, 0.1]}}, "backward": {"rev-vdW-DF2_zero_point_change_to_the_top_eV": -0.04, "rev-vdW-DF2_prefactor_over_the_top_at_300_°C_per_s": "9.8e+12", "log10_rate_constant_per_s": {"rev-vdW-DF2": [-8.2, -4.5, -1.9], "r²SCAN+rVV10": [-10.0, -5.9, -3.1], "optB88-vdW": [-9.2, -5.3, -2.5], "RPBE": [-7.3, -3.7, -1.2], "range": [2.7, 2.2, 1.9], "range_without_RPBE": [1.8, 1.4, 1.2]}}, "from_the_gas": {"about": "Of an ideal gas that is trapped at every collision, and then either leaves or takes this step, on 15 sites a nm². It assumes a free way to where the path begins, which may be a ready hole in the layer, so the real chance may be orders of magnitude lower.", "collisions_per_site_and_s_at_10_Pa": [15000.0, 14000.0, 13000.0], "log10_chance_per_collision_if_the_way_in_is_free": {"rev-vdW-DF2": [-8.1, -7.4, -6.8], "r²SCAN+rVV10": [-6.1, -5.7, -5.3], "optB88-vdW": [-8.6, -7.7, -7.1], "RPBE": [-17.6, -15.2, -13.4], "range": [11.5, 9.5, 8.1], "range_without_RPBE": [2.5, 2.0, 1.8]}}}, "in_rev-vdW-DF2": {"apart": {"CO*": "C to 1 Ni", "C*": "C to 3 Al and 2 Ni", "O*": "O to 2 Al and 1 Ni"}, "along_the_path": {"before": {"eV_against_the_top_on_the_structures_mesh": -0.96, "parting_C1–O2_Å": 1.31, "bonded": "C to 2 Al and 2 Ni; O to 1 Al"}, "top": {"eV_against_the_top_on_the_structures_mesh": 0.0, "parting_C1–O2_Å": 1.76, "bonded": "C to 2 Al and 2 Ni; O to 2 Al and 1 Ni"}, "after": {"eV_against_the_top_on_the_structures_mesh": -1.93, "parting_C1–O2_Å": 3.15, "bonded": "C to 3 Al and 2 Ni; O to 2 Al and 1 Ni"}}, "at_the_top": {"bonds_to_the_slab_Å": {"C1–Ni(s)": [1.81, 1.84], "C1–Al(s)": [2.05, 2.22], "O2–Al(s)": [1.83, 2.2], "O2–Ni(s)": [2.05]}, "own_bonds_Å": {"C1–O2": 1.76}, "bader_charge_e": -2.25, "bader_charges_e": {"C1": -1.05, "O2": -1.19}, "work_function_eV": {"the_layer_alone": 5.25, "with_it": 5.32}, "wavenumbers_cm-1": "445i 312 328 427 484 681", "to_the_nearest_spectators_Å": ["O2–C(l) 3.48", "O2–C(l) 3.63", "O2–C(l) 4.15"], "structure_Å": "C1 0.00 0.00 0.50; O2 -1.65 -0.10 1.11; Al(s) 1.66 -1.09 -0.04; Al(s) -1.71 1.29 -0.09; Ni(s) -0.85 -1.49 -0.17; Ni(s) 0.89 1.45 -0.12; Al(s) -3.28 -1.00 -0.07; C(l) -2.55 -3.39 1.75; C(l) -2.67 3.32 1.75; C(l) -5.66 -0.92 1.79"}}, "run_times": ["a search for a fragment's layers with the learned potential PET-MAD (104 atoms): 2,151 s on 16 vCPUs (AMD EPYC).", "anneals by molecular dynamics, and relaxations with a learned potential, and not DFT (72 atoms): 95 s on one shared H100.", "relaxations with a learned potential, and not DFT (72 atoms): 1 s on one shared H100.", "rev-vdW-DF2 relaxation of a slab in our DFT code, 5 runs (72 atoms): 40 to 214 s each on 16 vCPUs (AMD EPYC, Intel Xeon).", "rev-vdW-DF2 single point on a slab in our DFT code, with a search for lower electronic states, 3 runs (72 to 74 atoms): 16 to 192 s each on 16 vCPUs (AMD EPYC).", "a search for a fragment's poses with the learned potential PET-MAD (66 atoms): 128 s on 16 vCPUs (AMD EPYC).", "a search for a step's saddles with the learned potential PET-MAD, 2 runs (66 to 74 atoms): 477 to 1,264 s each on 16 vCPUs (AMD EPYC, Intel Xeon).", "a search for a fragment's poses among spectators with the learned potential PET-MAD (74 atoms): 359 s on 16 vCPUs (Intel Xeon).", "rev-vdW-DF2 search for a saddle and its ends in our DFT code, with the learned potential PET-MAD choosing the steps (74 atoms): 2,866 s on 16 vCPUs (Intel Xeon).", "r²SCAN+rVV10 single point on a slab in our DFT code, with a search for lower electronic states, 2 runs (72 to 74 atoms): 88 to 157 s each on 16 vCPUs (AMD EPYC, Intel Xeon).", "optB88-vdW single point on a slab in our DFT code, with a search for lower electronic states, 2 runs (72 to 74 atoms): 29 to 33 s each on 16 vCPUs (AMD EPYC).", "RPBE single point on a slab in our DFT code, with a search for lower electronic states, 2 runs (72 to 74 atoms): 15 to 20 s each on 16 vCPUs (AMD EPYC).", "rev-vdW-DF2 force constants of an adsorbate by finite differences in our DFT code (74 atoms): 118 s on 16 vCPUs (AMD EPYC)."]}